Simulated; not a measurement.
{"formula": "BaLaCuTeSe2", "space_group": "Pnma", "property": "spin–orbit splittings at the band edges", "method": {"name": "r²SCAN with spin–orbit coupling", "program": "dft", "known_error": "In our tests on 11 semiconductors with no atom heavier than tellurium, r²SCAN's split-off energies were typically 5% under the measured ones (in Carrier and Wei, arXiv:cond-mat/0403409), while its gaps are usually too narrow, and its spin splittings have had only one test against measurement (Sakano et al., arXiv:1205.3005)."}, "notes": ["The bands, and so the gap, were made self-consistent with spin–orbit coupling, with no atom moved.", "The crystal has an inversion, which with time reversal keeps every level twofold, so no band's spins are split.", "The remaining notes are on the crystal's structure and ground state.", "r²SCAN+rVV10 puts Cu's and Ag's filled d levels too high, so such a compound's gap is typically 0.6 to 1.1 eV too narrow, and can close."], "caution": "Some of these results are doubtful; see the notes after them.", "structure": {"cell": {"a": 12.008, "b": 4.499, "c": 12.391}, "sites": [["Ba", "4c", 0.2023, 0.25, 0.0086], ["La", "4c", 0.0127, 0.25, 0.6795], ["Cu", "4c", 0.2478, 0.25, 0.2925], ["Te", "4c", 0.452, 0.25, 0.3604], ["Se", "4c", 0.1058, 0.25, 0.4394], ["Se", "4c", 0.2746, 0.25, 0.7054]], "relaxed_in": "r²SCAN+rVV10", "starting_structure": "a calculated one from the Open Quantum Materials Database"}, "values": {"r²SCAN_gap_without_the_coupling_eV": 1.06, "r²SCAN_gap_with_the_coupling_eV": 0.97, "valence_top_at": "Γ", "conduction_bottom_at": "Γ", "valence_spin_splitting_meV": 0, "valence_spin_splitting_coefficient_α_eV_Å": 0, "conduction_spin_splitting_meV": 0, "conduction_spin_splitting_coefficient_α_eV_Å": 0}, "ground_state": {"method": "r²SCAN+rVV10", "program": "dft", "energy_above_hull_meV_per_atom": 26, "magnetic_order": "none"}, "notes_on_the_results": {"notes": ["Without the coupling, the valence edge at Γ has three levels within 261 meV. With it, the second pair of levels there lies 108 meV lower than the first, and the third 348 meV lower. The closest fit to one threefold level has a split-off energy of 181 meV. That doesn't count as a value, since without the coupling another level lies only 78 meV beyond them, and may be among those pairs.", "Without the coupling, the conduction edge isn't a threefold level that lies clear of the other bands, so it gets no split-off energy."]}, "run_times": {"this_property": ["r²SCAN single point (24 atoms, 20 k-points): 19 s on 4 vCPUs (AMD EPYC).", "r²SCAN single point (24 atoms, 81 k-points): 19 s on 16 vCPUs (Intel Xeon).", "r²SCAN single point with band energies (24 atoms, 20 k-points, bands at 45 k-points): 25 s on 16 vCPUs (AMD EPYC).", "r²SCAN single point with band energies (24 atoms, 20 k-points, bands at 4 k-points): 14 s on 4 vCPUs (AMD EPYC).", "r²SCAN+SOC single point with band energies (24 atoms, 20 k-points, with a search for the band edges over many further k-points): 88 s on 16 vCPUs (Intel Xeon).", "Together these used 37 vCPU-minutes."]}}